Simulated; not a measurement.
{"formula": "CaSi2O5", "space_group": "P-1", "property": "Seebeck coefficient against doping and temperature", "of": {"carriers": "holes"}, "method": {"name": "Boltzmann equation at a constant relaxation time, on HSE06's bands with spin–orbit coupling, as our own script fitted them to its levels and r²SCAN's", "program": "The DFT code and BoltzTraP2 26.3.1"}, "notes": ["BoltzTraP2 interpolated the bands from 279 k-points that symmetry leaves distinct, and misses further points near the edges by about 1 meV.", "Each mass is that of one parabolic band with as many holes and the same conductivity or Seebeck coefficient.", "The values without an axis are for grains of all orientations side by side. In so low a symmetry the axes are the conductivity's principal ones, which are found anew at each doping and temperature.", "While one sign of carrier conducts, the coefficient depends on how the relaxation time changes with energy, and not on its length. The second set of values has scattering in proportion to the density of states, which in doped crystals missed measurements by more, nearly always falling short, and sometimes had the wrong sign.", "The highest power factor is sought among the dopings of 10¹⁷ to 10²¹ per cm³ that give the coefficient the carriers' own sign, and leave the Fermi level within 0.5 eV of the gap.", "Doping only moves the Fermi level in the static crystal's bands, which is crude at 10²¹ per cm³. Phonon drag and polarons are left out, and whether the crystal can be so doped or so heated isn't calculated.", "The remaining notes are on the crystal's structure and ground state.", "The measured crystal that matches it was made under high pressure, and may be only metastable at normal pressure.", "The gap in r²SCAN is typically 20 to 30% too narrow, by our tests."], "caution": "Some of these results are doubtful; see the notes after them.", "values": {"net_doping_per_cm3": [1e+18, 1e+19, 1e+20, 1e+21], "seebeck_coefficient_microvolt_per_K": {"300 K": [678, 480, 284, 101], "600 K": [738, 539, 341, 142], "900 K": [772, 574, 375, 178]}, "seebeck_coefficient_with_scattering_by_density_of_states_microvolt_per_K": {"300 K": [628, 431, 240, 80], "600 K": [706, 508, 311, 116], "900 K": [742, 543, 345, 147]}, "seebeck_coefficient_by_axis_microvolt_per_K": {"best conducting": {"300 K": [681, 483, 287, 102], "600 K": [739, 540, 342, 143], "900 K": [772, 574, 376, 178]}, "second": {"300 K": [674, 476, 280, 95], "600 K": [732, 534, 336, 136], "900 K": [767, 568, 370, 171]}, "third": {"300 K": [663, 465, 274, 126], "600 K": [755, 557, 360, 168], "900 K": [795, 597, 399, 203]}}, "conductivity_over_relaxation_time_1e18_per_ohm_m_s": {"300 K": [0.0074, 0.074, 0.73, 6.5], "600 K": [0.0058, 0.058, 0.58, 5.1], "900 K": [0.0045, 0.045, 0.45, 4.0]}, "conductivity_over_relaxation_time_by_axis_1e18_per_ohm_m_s": {"best conducting": {"300 K": [0.014, 0.14, 1.4, 13], "600 K": [0.012, 0.12, 1.1, 10], "900 K": [0.009, 0.09, 0.89, 7.9]}, "second": {"300 K": [0.0066, 0.066, 0.65, 5.6], "600 K": [0.005, 0.05, 0.5, 4.3], "900 K": [0.0038, 0.038, 0.38, 3.3]}, "third": {"300 K": [0.0011, 0.011, 0.11, 0.91], "600 K": [0.00093, 0.0093, 0.092, 0.87], "900 K": [0.0008, 0.008, 0.079, 0.75]}}, "fermi_level_below_the_valence_band_top_eV": {"300 K": [-0.14, -0.08, -0.02, 0.07], "600 K": [-0.34, -0.22, -0.1, 0.04], "900 K": [-0.56, -0.38, -0.2, 0.0]}, "conductivity_mass_in_electron_masses": {"300 K": [3.8, 3.8, 3.9, 4.4], "600 K": [4.8, 4.8, 4.9, 5.5], "900 K": [6.2, 6.2, 6.3, 7.1]}, "seebeck_mass_in_electron_masses": {"300 K": [4.2, 4.2, 4.2, 3.7], "600 K": [3.3, 3.3, 3.3, 2.8], "900 K": [2.9, 2.9, 2.9, 2.6]}, "highest_power_factor_over_relaxation_time_1e10_W_per_m_K2_s": {"300 K": 8.2, "600 K": 11, "900 K": 13}, "doping_at_that_power_factor_per_cm3": {"300 K": 4e+20, "600 K": 6e+20, "900 K": 9e+20}, "seebeck_coefficient_at_that_power_factor_microvolt_per_K": {"300 K": 166, "600 K": 189, "900 K": 191}, "gap_of_these_bands_eV": 6.94}, "structure": {"cell": {"a": 6.52, "b": 7.243, "c": 7.55, "alpha": 69.52, "beta": 81.62, "gamma": 84.79}, "sites": [["Ca", "2i", 0.113, 0.5291, 0.2134], ["Ca", "2i", 0.318, 0.9587, 0.3202], ["Si", "1a", 0, 0, 0], ["Si", "1h", 0.5, 0.5, 0.5], ["Si", "2i", 0.1581, 0.1841, 0.5785], ["Si", "2i", 0.3, 0.7468, 0.778], ["Si", "2i", 0.3739, 0.3015, 0.93], ["O", "2i", 0.025, 0.8477, 0.2417], ["O", "2i", 0.0696, 0.199, 0.387], ["O", "2i", 0.1204, 0.8054, 0.9339], ["O", "2i", 0.2167, 0.496, 0.9002], ["O", "2i", 0.2496, 0.3998, 0.5386], ["O", "2i", 0.2537, 0.1002, 0.9853], ["O", "2i", 0.3263, 0.9985, 0.6338], ["O", "2i", 0.3846, 0.6893, 0.5809], ["O", "2i", 0.4499, 0.6573, 0.2554], ["O", "2i", 0.4779, 0.2761, 0.1231]], "relaxed_in": "r²SCAN", "starting_structure": "a measured one from the Crystallography Open Database"}, "ground_state": {"method": "r²SCAN", "program": "dft", "energy_above_hull_meV_per_atom": 62, "magnetic_order": "none"}, "notes_on_the_results": {"notes": ["The bands are r²SCAN's, corrected by a fit to HSE06's own levels at 37 k-points. Near the edges the fit misses a point that is left out of it by about 4 meV, on average.", "The bands have a gap of 6.94 eV, against a gap of 5.86 eV in r²SCAN with spin–orbit coupling.", "Within 0.3 eV of their top, the valence bands have maxima at the zone-boundary point k = (0.5, 0, 0.5) (one valley) and at the zone-boundary point k = (0.5, 0, 0) (one valley, 0.23 eV lower). Here k is in the reciprocal axes of the conventional cell. Valleys with a barrier of under 15 meV between them count as one."], "on_the_method": {"known_error": "In our only tests with gaps over 1 eV in r²SCAN, on three oxides and TiCoSb, whose gaps reach 2.2 eV, it fell short of all 14 measured coefficients, typically by a third."}}, "run_times": {"this_property": ["r²SCAN+SOC single point with band energies, 7 runs (32 atoms, 36 k-points): from 23 s (bands at 7 k-points) to 86 s (bands at 61 k-points) on 16 vCPUs (AMD EPYC), summing to 6.7 min.", "Gaussian-process model of a hybrid's correction to the bands, 3 runs: 2 to 3 s each on 4 vCPUs (AMD EPYC), summing to 8 s.", "HSE06+SOC single point with band energies, 3 runs (32 atoms, 12 k-points, light settings): from 96 s (bands at 9 k-points) to 2.2 min (bands at 12 k-points) on 32 vCPUs (AMD EPYC), summing to 5.7 min.", "BoltzTraP2, band interpolation and Boltzmann transport (32 atoms, 13 bands, 279 irreducible k-points): 7 s on 4 vCPUs (AMD EPYC).", "BoltzTraP2, band interpolation and search for valleys (32 atoms, 13 bands, 279 irreducible k-points): 4 s on 4 vCPUs (AMD EPYC).", "Together these used 4.9 vCPU-hours."]}}